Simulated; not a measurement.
{"material": "Fm-3m TiC(100) on P6₃/mmc Ti₂AlC(0001)", "family": "joints between two conductors", "design": {"substrate": "Ti2AlC", "film": "TiC", "fit": 1}, "method": "One abrupt interface between two stoichiometric slabs in vacuum, at 0 K, with the film strained to the substrate. Indices are on the axes of each space group's standard setting. Each crystal was relaxed beforehand in r²SCAN+rVV10 in VASP. The learned potential PET-MAD ranked its faces and endings, and with D3 chose the arrangement, and but for magnetic metals and some other magnets set the film's thinning and inner displacements and each slab's far face, which DFT holds as they are. r²SCAN+rVV10 in our DFT code (PAW, 480 eV, dipole correction) relaxed up to 6 Å on each side of the interface, and the same atoms of each slab alone, for up to three pairs of endings. The values are those of the pair with the highest work of separation less the cost of its two cuts, which is the potential's less what the bare slabs gain in DFT.", "check_against_measurements": {"summary": "The works were compared with published values for 30 pairs. The 6 pairs of solid elements, whose values rest on estimated surface energies, were 0.27 J/m² off (root mean square), but the 24 of a metal on a carbide, nitride or boride, mostly measured as liquid drops and then raised by 28% (the median by which the solid metals' calculated surface energies exceed their liquids' measured surface tensions), were 1.3 J/m² too high on average, and their differences hardly beat predicting none (1.15 against 1.26 J/m²). The work functions of 41 faces, nearly all of elements, were 0.31 eV off, and 0.11 eV too low on average. Works between other compounds, and the distance, are unchecked. About a fifth of the library was added after this comparison: most of its magnets, ordered alloys and semimetals, every crystal of over 24 atoms, and those with Pr, Nd or a noble gas.", "properties": {"work of separation": {"bar": "missed, with an error in a change of 1.18 J/m², against a bar of 0.45 and 1.44 for predicting no change", "least_change_taken_as_resolved": "1.45 J/m²"}, "contact potential": {"bar": "missed, with an error in a change of 0.41 eV, against a bar of 0.30 and 0.82 for predicting no change", "least_change_taken_as_resolved": "0.45 eV"}}}, "warnings": ["Nothing tests how far the two crystals would react in time, or whether this interface could be grown. Other faces, endings or oxygen contents can give very different values."], "substrate": {"formula": "Ti2AlC", "space_group": "P6_3/mmc", "lattice_lengths_A": [3.052, 3.052, 13.682], "face": "(0001)", "cells_in_the_ending": 1, "outer_planes_before_relaxing": "Ti, C at 1.1 Å, Ti at 2.3 Å", "on_the_relaxed_bare_face": "each element's outermost atom lies at a depth of 0.0 Å for Ti, 1.1 Å for C and 4.6 Å for Al", "bare_work_function_eV": 4.82}, "film": {"formula": "TiC", "space_group": "Fm-3m", "lattice_lengths_A": [4.326, 4.326, 4.326], "face": "(100)", "cells_in_the_ending": 1, "outer_planes_before_relaxing": "TiC, TiC at 2.2 Å", "on_the_relaxed_bare_face": "each element's outermost atom lies at a depth of 0.0 Å for C and 0.1 Å for Ti", "note": "The lattice lengths are the unstrained crystal's, and the bare levels the strained film's.", "bare_work_function_eV": 4.6}, "fit": "7 cells of TiC(100) on 8 of Ti₂AlC(0001), with [011] along [11-20], in 64.5 Å² and 148 atoms; the film is strained by −0.2% and −1.2% in the plane and +0.5% along its normal", "values": {"work_of_separation_J_per_m2": 4.04, "shortest_distance_across_A": 2.19, "contact_potential_eV": -0.22}, "standard_errors": {}, "definitions": {"work_of_separation_J_per_m2": "The energy to part the interface into two relaxed slabs, with the film still strained.", "shortest_distance_across_A": "The shortest distance between an atom of the substrate and one of the film.", "contact_potential_eV": "The film's work function less the substrate's, on the bare faces that join."}, "search": ["the learned potential PET-MAD, with D3's dispersion, relaxed 32 placings of 2 pairs of endings, and has a work of separation of 4.85 J/m² for this one", "Ti₂AlC ends, before relaxing and in one cell of its face, in Ti, C at 1.1 Å, Ti at 2.3 Å", "TiC ends, before relaxing and in one cell of its face, in TiC, TiC at 2.2 Å"], "other_endings": [], "bonding": "shortest distance across 2.19 Å (C–Ti, the film's atom first); contacts within 1.17 times their covalent radii and 0.7 Å of both atoms' shortest: C–Ti 20.1 per nm² at 2.19–2.44 Å, Ti–Ti 18.6 per nm² at 2.55–2.97 Å", "structure": {"cell_A": [[3.052, 0.0, 0.0], [0.0, 21.145, 0.0], [0.0, 0.0, 38.4]], "symbols": "Al Ti C Ti Al Ti C Ti Al Ti C Ti Al Ti C Ti Al Ti C Ti Al Ti C Ti Al Ti C Ti Al Ti C Ti Al Ti C Ti Al Ti C Ti Al Ti C Ti Al Ti C Ti Al Ti C Ti Al Ti C Ti Al Ti C Ti Al Ti C Ti Ti C Ti C Ti C Ti C Ti C Ti C Ti C Ti C Ti C Ti C Ti C Ti C Ti C Ti C Ti C Ti C Ti C Ti C Ti C Ti C Ti C Ti C Ti C Ti C Ti C Ti C Ti C Ti C Ti C Ti C Ti C Ti C Ti C Ti C Ti C Ti C Ti C Ti C Ti C Ti C Ti C Ti C", "substrate_atoms": 64, "positions_from_the_learned_potential_A": [[0.01, 1.76, 6.98], [1.53, 0.88, 9.22], [0.0, 21.14, 10.38], [0.0, 1.76, 11.53], [1.53, 0.88, 13.78], [0.0, 1.75, 16.09], [0.0, 21.1, 17.29], [1.53, 0.89, 18.4], [1.53, 4.4, 6.98], [0.0, 3.52, 9.22], [1.53, 2.64, 10.38], [1.53, 4.4, 11.53], [3.05, 3.52, 13.78], [1.53, 4.45, 16.07], [1.53, 2.66, 17.2], [0.0, 3.64, 18.36], [0.01, 7.05, 6.98], [1.53, 6.17, 9.22], [0.0, 5.29, 10.38], [0.0, 7.05, 11.53], [1.53, 6.17, 13.78], [0.0, 7.09, 16.08], [0.0, 5.36, 17.23], [1.53, 6.27, 18.42], [1.53, 9.69, 6.98], [0.0, 8.81, 9.22], [1.53, 7.93, 10.38], [1.53, 9.69, 11.53], [3.05, 8.81, 13.78], [1.53, 9.69, 15.95], [1.53, 8.0, 17.2], [0.01, 9.07, 18.29], [0.01, 12.33, 6.98], [1.53, 11.45, 9.22], [0.0, 10.57, 10.38], [0.0, 12.33, 11.53], [1.53, 11.45, 13.78], [0.0, 12.33, 15.91], [0.0, 10.61, 17.02], [1.53, 11.45, 18.2], [1.53, 14.98, 6.98], [0.0, 14.1, 9.22], [1.53, 13.21, 10.38], [1.53, 14.98, 11.53], [0.0, 14.1, 13.78], [1.53, 14.97, 16.04], [1.53, 13.18, 17.02], [0.0, 13.84, 18.27], [0.01, 17.62, 6.98], [1.53, 16.74, 9.22], [0.0, 15.86, 10.38], [0.0, 17.62, 11.53], [1.53, 16.74, 13.78], [0.0, 17.55, 16.06], [0.0, 15.76, 17.26], [1.53, 16.64, 18.42], [1.53, 20.26, 6.98], [0.0, 19.38, 9.22], [1.53, 18.5, 10.38], [1.53, 20.26, 11.53], [3.05, 19.38, 13.78], [1.53, 20.24, 16.1], [1.53, 18.42, 17.16], [0.0, 19.24, 18.35], [1.52, 6.95, 31.31], [3.05, 8.46, 31.42], [3.05, 8.46, 29.21], [1.52, 6.95, 29.23], [1.52, 6.95, 27.06], [3.05, 8.46, 27.07], [3.05, 8.46, 24.9], [1.52, 6.95, 24.9], [1.52, 6.92, 22.77], [3.05, 8.46, 22.7], [3.04, 8.32, 20.71], [1.52, 6.86, 20.56], [1.52, 3.93, 31.31], [3.05, 5.44, 31.42], [3.05, 5.44, 29.21], [1.52, 3.93, 29.23], [1.52, 3.93, 27.06], [3.05, 5.44, 27.07], [3.05, 5.45, 24.93], [1.52, 3.92, 24.9], [1.52, 3.91, 22.84], [3.05, 5.4, 22.76], [3.05, 5.4, 20.74], [1.52, 3.98, 20.06], [1.52, 0.91, 31.31], [3.05, 2.42, 31.42], [3.05, 2.42, 29.21], [1.52, 0.9, 29.23], [1.52, 0.91, 27.06], [3.05, 2.42, 27.07], [3.05, 2.41, 24.93], [1.52, 0.91, 24.91], [1.52, 0.92, 22.78], [3.05, 2.43, 22.74], [3.05, 2.38, 20.72], [1.52, 0.93, 20.56], [1.52, 19.03, 31.31], [3.05, 20.54, 31.42], [3.05, 20.54, 29.21], [1.52, 19.03, 29.23], [1.52, 19.03, 27.06], [3.05, 20.54, 27.07], [3.05, 20.55, 24.92], [1.52, 19.03, 24.89], [1.52, 19.05, 22.8], [3.05, 20.54, 22.74], [3.05, 20.6, 20.72], [1.52, 19.06, 20.15], [1.52, 16.01, 31.31], [3.05, 17.52, 31.42], [3.05, 17.52, 29.21], [1.52, 16.01, 29.23], [1.52, 16.01, 27.06], [3.05, 17.52, 27.07], [3.05, 17.52, 24.92], [1.52, 16.0, 24.89], [1.52, 16.04, 22.76], [3.05, 17.56, 22.75], [3.05, 17.58, 20.73], [1.52, 16.09, 20.54], [1.52, 12.99, 31.31], [3.05, 14.5, 31.42], [3.05, 14.5, 29.21], [1.52, 12.99, 29.23], [1.52, 12.99, 27.06], [3.05, 14.5, 27.07], [3.05, 14.5, 24.9], [1.52, 12.98, 24.84], [1.52, 12.98, 22.73], [3.05, 14.5, 22.69], [3.05, 14.63, 20.7], [1.52, 13.02, 20.0], [1.52, 9.97, 31.31], [3.05, 11.48, 31.42], [3.05, 11.48, 29.21], [1.52, 9.97, 29.23], [1.52, 9.97, 27.06], [3.05, 11.48, 27.07], [3.05, 11.48, 24.89], [1.52, 9.97, 24.85], [1.52, 9.98, 22.76], [3.05, 11.47, 22.59], [3.05, 11.48, 20.5], [1.53, 9.92, 19.91]], "relaxed_positions_A": [[0.01, 1.76, 6.98], [1.53, 0.88, 9.22], [0.0, 21.14, 10.38], [0.0, 1.76, 11.53], [1.53, 0.88, 13.78], [-0.0, 1.77, 16.1], [-0.0, 21.12, 17.3], [1.53, 0.94, 18.44], [1.53, 4.4, 6.98], [0.0, 3.52, 9.22], [1.53, 2.64, 10.38], [1.53, 4.4, 11.53], [3.05, 3.52, 13.78], [1.53, 4.45, 16.07], [1.53, 2.68, 17.2], [-0.0, 3.63, 18.37], [0.01, 7.05, 6.98], [1.53, 6.17, 9.22], [0.0, 5.29, 10.38], [0.0, 7.05, 11.53], [1.53, 6.17, 13.78], [-0.0, 7.09, 16.09], [-0.0, 5.35, 17.22], [1.53, 6.25, 18.43], [1.53, 9.69, 6.98], [0.0, 8.81, 9.22], [1.53, 7.93, 10.38], [1.53, 9.69, 11.53], [3.05, 8.81, 13.78], [1.53, 9.68, 15.95], [1.53, 8.0, 17.21], [0.0, 9.06, 18.3], [0.01, 12.33, 6.98], [1.53, 11.45, 9.22], [0.0, 10.57, 10.38], [0.0, 12.33, 11.53], [1.53, 11.45, 13.78], [-0.0, 12.33, 15.91], [-0.0, 10.6, 17.01], [1.53, 11.44, 18.21], [1.53, 14.98, 6.98], [0.0, 14.1, 9.22], [1.53, 13.21, 10.38], [1.53, 14.98, 11.53], [0.0, 14.1, 13.78], [1.53, 14.98, 16.07], [1.53, 13.17, 17.02], [-0.0, 13.81, 18.29], [0.01, 17.62, 6.98], [1.53, 16.74, 9.22], [0.0, 15.86, 10.38], [0.0, 17.62, 11.53], [1.53, 16.74, 13.78], [-0.0, 17.56, 16.08], [-0.0, 15.76, 17.29], [1.53, 16.68, 18.45], [1.53, 20.26, 6.98], [0.0, 19.38, 9.22], [1.53, 18.5, 10.38], [1.53, 20.26, 11.53], [3.05, 19.38, 13.78], [1.53, 20.26, 16.11], [1.53, 18.44, 17.18], [-0.0, 19.25, 18.38], [1.52, 6.95, 31.39], [3.05, 8.46, 31.49], [3.05, 8.46, 29.29], [1.52, 6.95, 29.31], [1.52, 6.95, 27.14], [3.05, 8.46, 27.15], [3.05, 8.46, 24.98], [1.52, 6.95, 24.97], [1.52, 6.92, 22.85], [3.05, 8.46, 22.76], [3.05, 8.31, 20.75], [1.52, 6.87, 20.63], [1.52, 3.93, 31.39], [3.05, 5.44, 31.49], [3.05, 5.44, 29.29], [1.52, 3.93, 29.31], [1.52, 3.93, 27.14], [3.05, 5.44, 27.15], [3.05, 5.45, 25.01], [1.52, 3.93, 24.97], [1.52, 3.91, 22.93], [3.05, 5.4, 22.81], [3.05, 5.4, 20.76], [1.53, 3.95, 20.09], [1.52, 0.91, 31.39], [3.05, 2.42, 31.49], [3.05, 2.42, 29.29], [1.52, 0.91, 29.31], [1.52, 0.91, 27.14], [3.05, 2.42, 27.15], [3.05, 2.41, 25.01], [1.52, 0.91, 24.98], [1.52, 0.91, 22.86], [3.05, 2.43, 22.8], [3.05, 2.36, 20.75], [1.53, 0.92, 20.63], [1.52, 19.03, 31.39], [3.05, 20.54, 31.49], [3.05, 20.54, 29.29], [1.52, 19.03, 29.31], [1.52, 19.03, 27.14], [3.05, 20.54, 27.15], [3.05, 20.55, 25.01], [1.52, 19.03, 24.97], [1.52, 19.05, 22.91], [3.05, 20.54, 22.8], [3.05, 20.59, 20.76], [1.53, 19.05, 20.2], [1.52, 16.01, 31.39], [3.05, 17.52, 31.49], [3.05, 17.52, 29.29], [1.52, 16.01, 29.31], [1.52, 16.01, 27.14], [3.05, 17.52, 27.15], [3.05, 17.51, 25.0], [1.52, 16.01, 24.96], [1.52, 16.04, 22.84], [3.05, 17.56, 22.81], [3.05, 17.58, 20.77], [1.53, 16.09, 20.61], [1.52, 12.99, 31.39], [3.05, 14.5, 31.49], [3.05, 14.5, 29.29], [1.52, 12.99, 29.31], [1.52, 12.99, 27.14], [3.05, 14.5, 27.15], [3.05, 14.5, 24.97], [1.52, 12.98, 24.92], [1.52, 12.99, 22.81], [3.05, 14.5, 22.75], [3.05, 14.64, 20.73], [1.53, 13.03, 20.02], [1.52, 9.97, 31.39], [3.05, 11.48, 31.49], [3.05, 11.48, 29.29], [1.52, 9.97, 29.31], [1.52, 9.97, 27.14], [3.05, 11.48, 27.15], [3.05, 11.48, 24.98], [1.52, 9.98, 24.92], [1.52, 9.97, 22.84], [3.05, 11.48, 22.64], [3.05, 11.48, 20.52], [1.53, 9.9, 19.93]], "largest_force_eV_per_A": 0.033}, "run_times": ["structure search with the learned potential PET-MAD and D3 (148 atoms): 188 s on 16 vCPUs (AMD EPYC).", "r²SCAN+rVV10 relaxation of a slab in our DFT code, 3 runs (64 to 148 atoms): 76 to 443 s each on 16 vCPUs (AMD EPYC, Intel Xeon).", "r²SCAN+rVV10 single point of a slab in our DFT code, 3 runs (64 to 148 atoms): 74 to 271 s each on 16 vCPUs (AMD EPYC, Intel Xeon)."]}